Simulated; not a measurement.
{"step": "H2O* → OH* + H*", "covered_by": "CO*, 10 in the cell, or 9.0 a nm²", "face": "Mo(321)", "about": "Part of a network of reactions for the thermal atomic layer deposition of Mo on itself. The slab was cut from the crystal at rev-vdW-DF2's lattice (a = 3.149 Å), and is 8.2 Å thick, with its lowest 45% of atoms held. It has narrow (110) terraces, between close-packed steps. In rev-vdW-DF2's tests of this slab with Cl, CO and an adatom, a finer k-mesh than the energies' moved an energy of adsorption by up to 0.02 eV (0.9%), a wider cell (where the site was the same) by 0.010 eV (0.5%), and more held layers by 0.007 eV (0.4%), where the percentages are of those energies' mean size.", "method": "Plane-wave PAW DFT in our DFT code. rev-vdW-DF2 made the structures and vibrations, from starts that learned potentials proposed, and r²SCAN+rVV10, optB88-vdW and RPBE are single points on those structures. optB88-vdW is close kin to rev-vdW-DF2, so their agreement shows little. RPBE has no dispersion, so it binds large fragments too weakly, to the slab and to each other. A star marks what is adsorbed. Energies are electronic, with no zero-point energy unless they say so. PET-MAD ran with D3 dispersion. The slab is Mo66, with its lowest 30 atoms held, in a cell of 1.11 nm² by 25 Å, with a dipole correction. Its k-mesh is 2×2 shifted for structures and 3×3 for energies, which are extrapolated from a Gaussian smearing of 0.2 eV. Each energy had a search for lower electronic states. rev-vdW-DF2's also tested for a magnet, and the other methods have spin only where it found one. In a bond or a structure the slab's atoms are marked (s) and the layer's (l), and z is from the slab's highest atom under the layer alone. Atoms count as bonded within 1.22 times the sum of their covalent radii plus 0.1 Å, and hollows of different stacking aren't told apart. Wavenumbers are with the slab held still, so by the reduced mass the stretch of a bond to one of its atoms is too low, by up to about half where that atom is much the lighter. The layer is held still too, so the stretch of a heavy atom's bond to one of its light atoms can be several times too low. The layer's copies are spectators, and whatever the equation names is added to them. Every structure has that same count, which stay whole on the slab but are arranged anew, and its energy is taken against the layer alone, as its own search arranged it, which needn't be the lowest way. What is added can squeeze the spectators into the rest of a small cell, which can cost more than on a wide face at this coverage. Only a metal atom that is added, bare or in a complex, may bond to spectators, and not if one of its ligands is their like. Any other bond to one counts as another species, and so as another step. Whether such a layer would form, or last at a process's temperature, isn't tested here. Each reactant and product is at its lowest found, in a cell of its own with the whole layer.", "the_layer_alone_in_rev-vdW-DF2": {"copies_by_their_bonds": {"C to 4 Mo; O to 1 Mo": 3, "C to 3 Mo; O to 2 Mo": 2, "C to 1 Mo": 2, "C to 2 Mo; O to 1 Mo": 1, "C to 3 Mo": 1, "C to 3 Mo; O to 1 Mo": 1}}, "search": "The learned potential PET-MAD began 18 scans and 40 guesses with the bonds half made, tried tops in 112 further arrangements of the spectators, and refined the lowest. DFT tried 2 of its lowest paths, and a lower one may exist. Moves between sites, of the spectators too, are taken to be faster than the step.", "known_errors": ["Against 15 barriers of small molecules on Ru, Rh, Ir and NiAl, derived from measurements (three are those of functionals that match molecular beams, one of them RPBE), the mean absolute error was 0.41 eV (46% of the mean size) in rev-vdW-DF2, 0.50 (55%) in r²SCAN+rVV10, 0.35 (39%) in optB88-vdW and 0.16 (18%) in RPBE. On average rev-vdW-DF2 put the 7 from the gas 0.56 eV (77%) too low, the 5 splittings on the surface 0.29 eV (31%) too low and the 3 recombinations 0.28 eV (22%) too high. In rev-vdW-DF2, 29 differences between them of over 0.2 eV (0.87 on average) were 58% off, and 86% had the right sign. So rev-vdW-DF2 missed our pass mark (0.2 eV and 25%, with differences under 50% off and 85% right in sign). RPBE met it. Trends between faces are barely tested. No measured case had a halogen, a precursor or a large ligand, or was on Mo or a silicide.", "That check is of clean faces. Among spectators only two values were checked, water's binding among O on Ru and CO's barrier to burning among O on Rh (with 0.44 of a layer, against the measured 0.5), and the mean absolute error was 0.18 eV (20% of the mean size) in rev-vdW-DF2, 0.33 (37%) in r²SCAN+rVV10, 0.18 (21%) in optB88-vdW and 0.27 (30%) in RPBE. These are too few for a pass.", "A lower arrangement may exist. A fragment that is no step's reactant has seldom had such a start.", "Of 161 random states and tops on covered faces, a search twice as long from another seed found one lower by over 0.1 eV for 29 (18%), by 1.12 eV at most, and only a higher one for 25. It found one for 1 of the 2 that had none.", "In 14 random cases with no spin in the narrower cells, VASP's r²SCAN+rVV10 gave the saddles' heights over their two ends within 0.008 eV of this program's on average (1.0% of their mean size), and 0.04 eV at worst."], "outcome": "The top is a saddle that was converged on DFT's forces, with a negative curvature along its mode. DFT relaxations from its two sides gave the structures before and after it. Those could stop at 0.05 eV/Å, so either may be a shelf and no true minimum.", "top_above_the_reactants_eV": {"covered": {"rev-vdW-DF2": 1.04, "r²SCAN+rVV10": 1.12, "optB88-vdW": 1.1, "RPBE": 1.11, "range": "0.08 eV, 7% of their mean size (0.08 eV without RPBE)"}, "clean": {"rev-vdW-DF2": 0.36, "r²SCAN+rVV10": 0.39, "optB88-vdW": 0.38, "RPBE": 0.54}}, "top_above_the_free_molecule_eV": {"covered": {"r²SCAN+rVV10": -0.1, "optB88-vdW": -0.11, "RPBE": 0.54, "signs": "differ, but only by RPBE's"}, "clean": {"rev-vdW-DF2": -0.49, "r²SCAN+rVV10": -0.58, "optB88-vdW": -0.47, "RPBE": 0.07}}, "top_above_the_products_eV": {"covered": {"rev-vdW-DF2": 1.53, "r²SCAN+rVV10": 1.61, "optB88-vdW": 1.52, "RPBE": 1.27, "range": "0.34 eV, 23% of their mean size (0.09 eV without RPBE)"}, "clean": {"rev-vdW-DF2": 2.08, "r²SCAN+rVV10": 2.3, "optB88-vdW": 2.15, "RPBE": 2.2}}, "reaction_energy_eV": {"covered": {"rev-vdW-DF2": -0.49, "r²SCAN+rVV10": -0.49, "optB88-vdW": -0.41, "RPBE": -0.16, "range": "0.33 eV, 85% of their mean size (0.08 eV without RPBE)", "signs": "agree"}, "clean": {"rev-vdW-DF2": -1.72, "r²SCAN+rVV10": -1.91, "optB88-vdW": -1.76, "RPBE": -1.67}}, "rise_of_the_top_from_the_clean_face_eV": {"r²SCAN+rVV10": 0.49, "optB88-vdW": 0.35, "RPBE": 0.48, "signs": "agree"}, "rates": {"about": "By transition-state theory, at kT/h over the highest in free energy of the top and the two sides, with no tunnelling, diffusion or count of equivalent paths. Where two fragments meet, a constant is per site, and is to be multiplied by both coverages. The adsorbate's atoms vibrate harmonically on a rigid slab, with imaginary modes and those under 50 cm⁻¹ raised to that, which understates the entropy of what is loosely bound. They leave out the layer's own vibrations and the entropy of its arrangements.", "°C": [200, 300, 400], "forward": {"rev-vdW-DF2_zero_point_change_to_the_top_eV": -0.22, "rev-vdW-DF2_prefactor_over_the_top_at_300_°C_per_s": "7.4e+12", "log10_rate_constant_per_s": {"rev-vdW-DF2": [4.0, 5.6, 6.8], "r²SCAN+rVV10": [3.2, 5.0, 6.2], "optB88-vdW": [3.3, 5.1, 6.3], "RPBE": [3.3, 5.0, 6.3], "range": [0.8, 0.6, 0.6], "range_without_RPBE": [0.8, 0.6, 0.6]}}, "backward": {"rev-vdW-DF2_zero_point_change_to_the_top_eV": -0.11, "rev-vdW-DF2_prefactor_over_the_top_at_300_°C_per_s": "2.1e+13", "log10_rate_constant_per_s": {"rev-vdW-DF2": [-1.9, 0.8, 2.8], "r²SCAN+rVV10": [-2.8, 0.1, 2.1], "optB88-vdW": [-1.8, 0.9, 2.8], "RPBE": [0.8, 3.1, 4.7], "range": [3.6, 3.0, 2.6], "range_without_RPBE": [1.0, 0.8, 0.7]}}, "from_the_gas": {"about": "Of an ideal gas that is trapped at every collision, and then either leaves or takes this step, on 15 sites a nm². It assumes a free way to where the path begins, which may be a ready hole in the layer, so the real chance may be orders of magnitude lower.", "collisions_per_site_and_s_at_10_Pa": [19000.0, 17000.0, 16000.0], "log10_chance_per_collision_if_the_way_in_is_free": {"rev-vdW-DF2": [-0.7, -1.1, -1.3], "r²SCAN+rVV10": [-1.1, -1.4, -1.6], "optB88-vdW": [-0.9, -1.2, -1.4], "RPBE": [-7.9, -7.0, -6.4], "range": [7.2, 5.9, 5.1], "range_without_RPBE": [0.4, 0.3, 0.3]}}}, "in_rev-vdW-DF2": {"apart": {"H2O*": "O to 1 Mo", "H*": "H to 3 Mo", "OH*": "O to 3 Mo"}, "along_the_path": {"before": {"eV_against_the_top_on_the_structures_mesh": -1.04, "parting_O1–H2_Å": 0.99, "bonded": "O to 1 Mo"}, "top": {"eV_against_the_top_on_the_structures_mesh": 0.0, "parting_O1–H2_Å": 1.39, "bonded": "O to 1 Mo; H to 1 Mo"}, "after": {"eV_against_the_top_on_the_structures_mesh": -1.38, "parting_O1–H2_Å": 3.04, "bonded": "O to 2 Mo; H to 3 Mo"}}, "at_the_top": {"bonds_to_the_slab_Å": {"O1–Mo(s)": [2.05], "H2–Mo(s)": [2.17]}, "own_bonds_Å": {"O1–H3": 0.99}, "bader_charge_e": -0.4, "bader_charges_e": {"O1": -1.05, "H2": 0.06, "H3": 0.59}, "work_function_eV": {"the_layer_alone": 5.98, "with_it": 5.9}, "wavenumbers_cm-1": "1310i 184 232 479 546 678 790 952 3456", "to_the_nearest_spectators_Å": ["H3–O(l) 2.00", "H3–O(l) 2.70", "O1–O(l) 2.74"], "structure_Å": "O1 0.00 0.00 1.15; H2 0.49 0.49 -0.05; H3 0.80 -0.33 1.63; Mo(s) -0.73 -1.28 -0.27; O(l) 2.30 -1.50 1.03; O(l) 2.94 1.29 1.88; O(l) -1.66 2.17 1.04"}}, "doubts": ["The barrier to getting through the layer from the gas has no estimate here, and may be what limits this step."], "run_times": ["a search for a fragment's layers with the learned potential PET-MAD (110 atoms): 4,876 s on 16 vCPUs (AMD EPYC).", "anneals by molecular dynamics, and relaxations with a learned potential, and not DFT (86 atoms): 76 s on one shared H100.", "relaxations with a learned potential, and not DFT (86 atoms): 1 s on one shared H100.", "rev-vdW-DF2 relaxation of a slab in our DFT code, 5 runs (86 atoms): 156 to 327 s each on 16 vCPUs (AMD EPYC).", "rev-vdW-DF2 single point on a slab in our DFT code, with a search for lower electronic states, 3 runs (86 to 89 atoms): 34 to 448 s each on 16 vCPUs (AMD EPYC).", "a search for a fragment's poses with the learned potential PET-MAD (69 atoms): 110 s on 16 vCPUs (AMD EPYC).", "a search for a step's saddles with the learned potential PET-MAD, 2 runs (69 to 89 atoms): 952 to 1,284 s each on 16 vCPUs (AMD EPYC, Intel Xeon).", "a search for a fragment's poses among spectators with the learned potential PET-MAD (89 atoms): 585 s on 16 vCPUs (Intel Xeon).", "rev-vdW-DF2 search for a saddle and its ends in our DFT code, with the learned potential PET-MAD choosing the steps (89 atoms): 1,272 s on 16 vCPUs (AMD EPYC).", "r²SCAN+rVV10 single point on a slab in our DFT code, with a search for lower electronic states, 2 runs (86 to 89 atoms): 206 to 754 s each on 16 vCPUs (AMD EPYC, Intel Xeon).", "optB88-vdW single point on a slab in our DFT code, with a search for lower electronic states, 2 runs (86 to 89 atoms): 62 to 91 s each on 16 vCPUs (AMD EPYC).", "RPBE single point on a slab in our DFT code, with a search for lower electronic states, 2 runs (86 to 89 atoms): 72 to 95 s each on 16 vCPUs (AMD EPYC, Intel Xeon).", "rev-vdW-DF2 force constants of an adsorbate by finite differences in our DFT code (89 atoms): 991 s on 16 vCPUs (Intel Xeon)."]}